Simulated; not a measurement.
{"formula": "Nb3Br8", "space_group": "R-3m", "property": "the electronic and static permittivities, Born charges and optical vibrations at Γ", "method": {"name": "the dielectric response, starting from the crystal as relaxed in HSE06+D3", "program": "our DFT code", "as_run": ["Our DFT code calculated the response to a field and the vibrations at Γ by perturbation theory in HSE06+D3, for the relaxed crystal, in its magnetic order. The force constants come from a coarser k-mesh than usual, on which soft polar vibrations come out too soft."], "in_general": "Perturbation theory gives the electronic permittivity and, except in most magnets, the Born charges. Where it can't take the ground state's functional, another stands in. Harmonic vibrations give the ions' part. Against measurements, r²SCAN's electronic permittivity was typically 5% off (HSE06's 2%), at worst 31% high or 66% low, and the top frequency 3%. Across 120 crystals, r²SCAN's static permittivity was typically 4% off below 20, and 21% above. Our DFT code gives the electrons' response and force constants. A repeat uses VASP. Our own scripts take slopes where runs give only forces or Berry phases, impose symmetry and sum rules, find the modes, and apply Gonze and Lee's formulas."}, "notes": ["Our DFT code calculated the response to a field and the vibrations at Γ by perturbation theory in HSE06+D3, for the relaxed crystal, in its magnetic order. The force constants come from a coarser k-mesh than usual, on which soft polar vibrations come out too soft."], "caution": "Some of these results are doubtful; see the notes after them.", "values": {"electronic_permittivity": null, "static_permittivity": null, "refractive_index": null, "birefringence": null, "lowest_optical_vibration_at_Γ_in_cm⁻¹": null, "highest_vibration_at_Γ_without_the_longitudinal_shift_in_cm⁻¹": null, "highest_vibration_at_Γ_with_the_longitudinal_shift_in_cm⁻¹": null}, "structure": {"cell": {"a": 6.989, "c": 38.203}, "sites": [["Nb", "18h", 0.1345, 0.8655, 0.4152], ["Br", "6c", 0, 0, 0.2149], ["Br", "6c", 0, 0, 0.3639], ["Br", "18h", 0.1627, 0.8373, 0.9555], ["Br", "18h", 0.1673, 0.8327, 0.5394]], "relaxed_in": "HSE06+D3", "starting_structure": "a measured one from the Crystallography Open Database"}, "notes_on_the_results": {"notes": ["This tool's values are printed only as calculated, and are too unsure to count as results. The response to a field didn't converge with the k-points of our usual mesh, and a run on a finer one gave no result.", "Electronic permittivity ε∞, with the ions held: 7.84 in the plane of a and b and 5.39 along c, with a mean of 7.02. Well below the gap and above the vibrations, the mean gives a refractive index of 2.650, and the birefringence is 0.478, with the lower index for a field along c.", "Born charges in e, as means over directions: Nb +2.25 (principal values +0.85, +1.92 and +3.97), Br1 −1.07 (principal values −1.47, −1.47 and −0.27), Br2 +0.11 (principal values −0.21, +0.28 and +0.28), Br3 −1.37 (principal values −3.08, −0.67 and −0.36), Br4 −0.56 (principal values −1.71, −0.19 and +0.23).", "Static permittivity, with the ions free and the cell held: 10.8 in the plane of a and b and 5.66 along c, with a mean of 9.07. Of the 2.05 that the ions add to the mean, 0.82 comes from the vibration at 212 cm⁻¹ (kinetic energy 60% Nb and 40% Br) and 0.69 from that at 181 cm⁻¹ (97% Br). The lowest vibration that adds 0.1 or more is at 74 cm⁻¹ (98% Br), and adds 0.11. The polar vibrations' mean frequency, weighted by what each adds and taken over inverse squares, is 160 cm⁻¹.", "Optical vibrations at Γ, without the longitudinal shift, run from 22 to 323 cm⁻¹, and number 63. The lowest one's kinetic energy is 67% Br and 33% Nb, and the highest one's 61% Nb and 39% Br. With the field that a long polar wave brings, the polar vibrations reach 319 cm⁻¹ at most, so the highest frequency is still the 323 of one that isn't polar."], "on_the_method": {"caveats": ["This tool's values are printed only as calculated, and are too unsure to count as results."]}}, "run_times": {"this_calculation": ["Our DFT code, HSE06+D3 DFPT Γ-point phonons with their ground state (22 atoms, 16 k-points, spin-polarised): 1.8 h on 32 vCPUs (AMD EPYC).", "Our DFT code, HSE06 single point (22 atoms, 25 k-points, spin-polarised): 95 s on 16 vCPUs (AMD EPYC).", "Our DFT code, HSE06 DFPT permittivity and Born charges with their ground state (22 atoms, 25 k-points, spin-polarised): 39 min on 32 vCPUs (AMD EPYC).", "Our DFT code, HSE06 DFPT permittivity and Born charges with their ground state, unfinished (22 atoms, 64 k-points, spin-polarised): 10 h on 32 vCPUs (Intel Xeon).", "Together these used 398 vCPU-hours."]}}